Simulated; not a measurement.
{"formula": "SrCa2Te3", "space_group": "Immm", "property": "point defect", "of": {"defect": "Te vacancy", "site": ["Te", "4j", 0.5, 0, 0.1738]}, "method": {"name": "DD-RSH-CAM supercell at one k-point, with the atoms held where r²SCAN+rVV10 left them after a search in PBEsol, and corrected for its size", "program": "VASP 6.6.1, with our DFT code for the band gap and the permittivities, and pydefect 0.10.1 for the correction", "known_error": "Seven anion vacancies' levels were 0.2 eV from measured ones on average."}, "notes": ["The remaining notes are on the crystal's structure and ground state.", "The gap in r²SCAN+rVV10 is typically 20 to 30% too narrow, by our tests.", "With spin–orbit coupling a gap in r²SCAN+rVV10 is usually too narrow, so it needn't be nearer the real one than the gap without."], "caution": "Some of these results are doubtful; see the notes after them.", "structure": {"cell": {"a": 4.561, "b": 6.472, "c": 13.688}, "sites": [["Sr", "2a", 0, 0, 0], ["Ca", "4i", 0, 0, 0.3345], ["Te", "2d", 0.5, 0, 0.5], ["Te", "4j", 0.5, 0, 0.1738]], "relaxed_in": "r²SCAN+rVV10", "starting_structure": "a calculated one from the Alexandria database"}, "values": {"host_band_gap_eV": 2.76, "stable_charges": [2, 1, 0], "further_charges_may_be_stable": true, "transition_levels": [{"charges": "+2/+1", "above_valence_band_eV": 1.45, "below_conduction_band_eV": 1.31}, {"charges": "+1/0", "above_valence_band_eV": 2.26, "below_conduction_band_eV": 0.51}]}, "ground_state": {"method": "r²SCAN+rVV10", "program": "our DFT code", "energy_above_hull_meV_per_atom": 11, "magnetic_order": "none"}, "notes_on_the_results": {"notes": ["Charges from +2 to 0 were calculated, in a supercell of 48 atoms whose images lie 11.2 Å apart. There, at one mean-value k-point, away from Γ, VASP relaxed eight defect structures with PBEsol, and then, with r²SCAN+rVV10, the best at each charge that the defect held. A relaxation stops, often at its first step in the second functional, once it is predicted to gain under 4 meV more in the first or 8 meV in the second, and that gain is counted. One that runs out of steps may have up to 50 meV left. The size correction (after Kumagai and Oba) uses a static permittivity of 11.0 to 11.6 by axis. Of two sites it is on the one that is lowest at a charge of +2, by 0.10 eV in PBEsol. Its other charges were started only there, and on another site its levels may differ.", "VASP then ran DD-RSH-CAM on three of the defect's structures and on the perfect cell, with the atoms held. Those are the states that were stable in r²SCAN or might become so, and the hybrid hasn't tested any other charge. The valence-band top is the perfect cell's highest level, moved by r²SCAN's step from its k-point to the true top, and the gap of 2.8 eV is DD-RSH-CAM's by our DFT code. These values leave out spin–orbit coupling, which narrows the ground state's gap by 0.27 eV. DD-RSH-CAM's share of exact exchange falls from 100% at short range to 17% at long range, which is the inverse of the crystal's electronic permittivity, and is half way between at 0.4 Å.", "As the Fermi level rises through the gap, the defect's charge goes from +2 to +1, then 0. (+2/+1) lies 1.45 eV above the valence-band top and 1.31 eV below the conduction-band bottom. (+1/0) lies 2.26 eV above the valence-band top and 0.51 eV below the conduction-band bottom. No negative state was found to be stable in the gap.", "Counting from the valence-band top, the study from r²SCAN+rVV10's energies, in HSE06's gap of 2.3 eV, has (+2/+1) at 1.09 eV; (+1/0) at 2.00 eV. That puts (+2/+1) 1.24 eV and (+1/0) 0.33 eV below HSE06's conduction-band bottom.", "At a charge of +2, its 4 nearest Ca (at first 3.17 to 3.24 Å away) move about 0.25 Å outwards, and its 2 nearest Sr (at first 3.30 Å away) move about 0.2 Å outwards. At a charge of +1, with one unpaired electron and 61% of the atoms' spin on two Sr, four Ca and two Te, its 4 nearest Ca (at first 3.17 to 3.24 Å away) move about 0.1 Å outwards, and its 2 nearest Sr (at first 3.30 Å away) move by under 0.05 Å on average. At a charge of 0, its 4 nearest Ca (at first 3.17 to 3.24 Å away) move about 0.05 Å inwards, and its 2 nearest Sr (at first 3.30 Å away) move about 0.1 Å inwards.", "No run was made at a negative charge, since the search stops where PBEsol shows no level of the defect's own for more electrons, so such a state isn't ruled out."]}, "run_times": {"this_property": ["Our DFT code, r²SCAN DFPT permittivity and Born charges with their ground state (6 atoms, 72 k-points, further k-points of its own for the field's response): 48 s on 4 vCPUs (AMD EPYC).", "Our DFT code, RPA@r²SCAN dielectric matrix at one q-point with its ground state (6 atoms, 4 k-points, 843 empty bands, 150 eV screening cutoff): 10 s on 16 vCPUs (AMD EPYC).", "Our DFT code, DD-RSH-CAM single point (6 atoms, 48 k-points): 40 s on 16 vCPUs (Intel Xeon).", "Our DFT code, DD-RSH-CAM's screened stand-in single point with band energies (6 atoms, 48 k-points, bands at 2 k-points): 74 s on 16 vCPUs (Intel Xeon).", "Our DFT code, r²SCAN single point, 2 runs (6 atoms): 6 s (48 k-points) and 11 s (192 k-points) on 4 vCPUs (AMD EPYC).", "Our DFT code, r²SCAN single point with band energies, 3 runs (6 atoms, 48 k-points): from 11 s (bands at 18 k-points) to 15 s (bands at 38 k-points) on 4 vCPUs (AMD EPYC), summing to 39 s.", "Our DFT code, HSE06 single point with band energies (6 atoms, 48 k-points, bands at 2 k-points): 47 s on 16 vCPUs (Intel Xeon).", "Our DFT code, r²SCAN single point with band energies (6 atoms, 135 k-points, bands at 4 k-points): 7 s on 4 vCPUs (Intel Xeon).", "Our DFT code, r²SCAN DFPT Γ-point phonons, permittivity and Born charges with their ground state (6 atoms, 72 k-points, further k-points of its own for the field's response): 32 s on 16 vCPUs (Intel Xeon).", "pydefect, finite-size charge corrections, 9 runs: 2 to 3 s each on 4 vCPUs (AMD EPYC), summing to 23 s.", "Its runs, timed or not, include those on the perfect crystal, and the semilocal search for the defect's structures."]}}